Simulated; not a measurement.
{"formula": "CaW2O6", "space_group": "C2/m", "property": "orbital make-up of the electronic states", "method": {"name": "r²SCAN+U (U = 3 eV on W), with Löwdin's projections of the states", "program": "our DFT code", "known_error": "In our tests on eleven compounds of Cr to Ni, VASP's U, which acts on other orbitals than our DFT code's, gave the d states 1 to 9 points more of the valence edge, in one made the lowest empty state another band's, and moved the d states' centre up by up to 0.4 eV and the anion's p down by up to 0.6 in the five where those were compared, while another choice of orbitals often changes a share by 10 to 60% of itself."}, "notes": ["Our DFT code projects the states on free atoms' orbitals, made orthogonal by Löwdin's method, and our own script averages over energy, so counts and shares are approximate.", "A shell's centre is the mean energy of the middle 80% of its filled states, over all its element's atoms, and its marks are the means around their 10% and 90% points. Its count includes its share of the bonds, so a formally empty shell has one too.", "What a shell has below the lowest energy that is counted, as in the 2s bands of N, O and F, is left out, so its count can be short.", "Energies are from the valence-band top, and states are counted down to −12 eV. A shell may have gaps between its marks, so its centre is a mean and needn't be a level. Weight in a distant band can pull a mark far out, and the centre too.", "The U lowers the filled states of the shell that it acts on and raises the empty ones, so these figures depend on its size.", "The shares of the highest filled and the lowest empty state are means over any states that are degenerate with them. Those within 0.3 eV can differ, since a flatter band nearby can outweigh that state.", "The rest of the states lies in shells that aren't named, such as most elements' outer s, or in no orbital, as between the atoms. Most metals' empty p shells aren't projected on, so their neighbours' counts and shares take in part of that weight.", "The empty d shell of Ca is projected on for the shares, and not for the counts.", "The d shell of Ca is wide enough to take in part of the neighbours' states, so its weight in the filled states can be too high.", "These states are calculated without spin–orbit coupling, which would split W 5d.", "The remaining notes are on the crystal's structure and ground state.", "The gap in r²SCAN+U may be too narrow, but a U on Mo or W can also open a gap in a crystal that is really a metal.", "The magnetic orders were compared without spin–orbit coupling, which is strong on W, and can change which is lowest.", "r²SCAN+U can choose the wrong magnetic order, or give one to a crystal that really has none.", "A U can give moments to a compound with one d electron that really has none, as it does the metal SrVO₃, and VO₂, whose ions really pair.", "With a U, an order of the d orbitals can distort a crystal far more than it really does."], "caution": "The crystal's structure or ground state is in some doubt; see the notes after the results.", "values": {"filled_shells": {"W 5d": {"electrons_per_atom": 3.2, "centre_eV": -4.88, "lower_mark_eV": -6.9, "upper_mark_eV": -0.2}, "O 2p": {"electrons_per_atom": 5.0, "centre_eV": -4.19, "lower_mark_eV": -6.5, "upper_mark_eV": -2.5}}, "shares_within_0.3_eV_of_the_valence_band_top_percent": {"W 5d": 60, "O 2p": 35, "Ca 3d": 1, "the rest": 3}, "shares_within_0.3_eV_of_the_conduction_band_bottom_percent": {"W 5d": 69, "O 2p": 25, "Ca 3d": 2, "the rest": 4}, "shares_of_the_highest_filled_state_percent": {"W 5d": 48, "O 2p": 47, "Ca 3d": 1, "the rest": 5}, "shares_of_the_lowest_empty_state_percent": {"W 5d": 69, "O 2p": 24, "Ca 3d": 3, "the rest": 4}, "other_spins_edge_below_the_valence_band_top_eV": 2.19, "other_spins_edge_above_the_conduction_band_bottom_eV": 0.64, "top_and_bottom_have_opposite_spins": false}, "structure": {"cell": {"a": 5.1, "b": 9.525, "c": 4.907, "beta": 91.25}, "sites": [["Ca", "2a", 0, 0, 0], ["W", "4h", 0, 0.3407, 0.5], ["O", "4i", 0.3701, 0, 0.7177], ["O", "8j", 0.1894, 0.182, 0.2867]], "relaxed_in": "r²SCAN+U (U = 3 eV on W)", "starting_structure": "a calculated one from the Alexandria database"}, "ground_state": {"method": "r²SCAN+U", "program": "our DFT code", "energy_above_hull_meV_per_atom": 84, "magnetic_order": "ferromagnetic", "kind_of_order_is_decided_in_this_method": false}, "notes_on_the_results": {"notes": ["The remaining notes are on the crystal's structure and ground state.", "The crystal's relaxation began in space group P-31m with 9 atoms in the primitive cell, and didn't keep that symmetry.", "One compound that might be among its lowest competing phases, W₈O₂₁ (from the Materials Project, space group Pbam, with 116 atoms in its primitive cell), went uncalculated, so the energy above the hull may be too low.", "The magnetic order is undecided, since an order that lay near or below parallel spins in rougher runs has no final run on this structure.", "The electrons with a U may settle in several states, and this is the lowest that a search found in this cell.", "A U works against bonds between atoms of Mo or W, and favours moments in their place: in our tests with r²SCAN, it removed the pairs of MoO₂'s measured structure, and took the real La₂Mo₂O₇ from 9 to 67 meV per atom above the hull. Here such atoms have moments and lie near enough to bond, so those moments, the structure and any gap may be false, and the crystal may seem more stable than it is."]}, "run_times": {"this_property": ["Our DFT code, r²SCAN+U single point with density of states, 2 runs (18 atoms, 75 k-points, 792-point k-mesh for the density of states, spin-polarised): 53 to 60 s each on 16 vCPUs (AMD EPYC).", "Of these, the runs added for the analysis of the shells (methods run: r²SCAN+U) used 14 vCPU-minutes.", "Of these, the runs added for the analysis of the band edges (methods run: r²SCAN+U) used 16 vCPU-minutes.", "A calculation may also rest on runs that weren't added for it."]}}